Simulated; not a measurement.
{"step": "PtCl2(CO)* → PtCl2* + CO*", "face": "PtSi(011)", "about": "Part of a network of reactions for the thermal atomic layer deposition of PtSi on itself. The slab was cut from the crystal at rev-vdW-DF2's lattice (a = 5.657, b = 3.626, c = 5.967 Å), and is 8.2 Å thick, with its lowest 50% of atoms held and Si outermost. In rev-vdW-DF2 it had the lowest surface energy of 37 endings of 9 low-index faces that aren't polar, each in its smallest cell, at chemical potentials midway between those of the film's equilibria with its two neighbouring solids. In rev-vdW-DF2's tests of this slab with Cl, CO and an adatom, a finer k-mesh than the energies' moved an energy of adsorption by up to 0.02 eV (1.4%), and more held layers by 0.11 eV (9.7%), where the percentages are of those energies' mean size.", "method": "Plane-wave PAW DFT in our DFT code. rev-vdW-DF2 made the structures and vibrations, from starts that learned potentials proposed, and r²SCAN+rVV10, optB88-vdW and RPBE are single points on those structures. optB88-vdW is close kin to rev-vdW-DF2, so their agreement shows little, and RPBE has no dispersion, so it binds large fragments too weakly. A star marks what is adsorbed. Each fragment is alone in its cell on a clean face, where a film that grows is crowded and rough. Energies are electronic, with no zero-point energy unless they say so. The slab is Pt48Si48, with its lowest 48 atoms held, in a cell of 1.58 nm² by 27.5 Å, with a dipole correction. Its k-mesh is 2×2 shifted for structures and 2×2 shifted for energies, which are extrapolated from a Gaussian smearing of 0.2 eV. Each energy had a search for lower electronic states. rev-vdW-DF2's also tested for a magnet, and the other methods have spin only where it found one. Wavenumbers are with the slab held still, so by the reduced mass the stretch of a bond to one of its atoms is too low, by up to about half where that atom is much the lighter. Reactants and products are each at their lowest found, and apart, from runs that aren't among those timed here. Atoms count as bonded within 1.22 times the sum of their covalent radii plus 0.1 Å, and hollows of different stacking aren't told apart.", "search": "The learned potential PET-MAD began 36 scans and 80 guesses with the bonds half made, and refined the lowest, which it also tried at 24 other places. Another learned potential climbed from 32 copies of the lowest tops. DFT tried 3 of the lowest paths, and a lower one may exist. Moves between sites and conformers are taken to be faster than the step. One calculator jumped between all these structures, which is the likely cause of any warning on its trajectory's energy.", "known_errors": ["Against 15 barriers of small molecules on Ru, Rh, Ir and NiAl, derived from measurements (three are those of functionals that match molecular beams, one of them RPBE), the mean absolute error was 0.41 eV (46% of the mean size) in rev-vdW-DF2, 0.50 (55%) in r²SCAN+rVV10, 0.35 (39%) in optB88-vdW and 0.16 (18%) in RPBE. On average rev-vdW-DF2 put the 7 from the gas 0.56 eV (77%) too low, the 5 splittings on the surface 0.29 eV (31%) too low and the 3 recombinations 0.28 eV (22%) too high. In rev-vdW-DF2, 29 differences between them of over 0.2 eV (0.87 on average) were 58% off, and 86% had the right sign. So rev-vdW-DF2 missed our pass mark (0.2 eV and 25%, with differences under 50% off and 85% right in sign). RPBE met it. Trends between faces are barely tested. No measured case had a halogen, a precursor or a large ligand, or was on Mo or a silicide.", "In all 26 whole reactions that were checked against tabulated enthalpies (of metal halides, carbonyls and RuO₄), all four methods put the way from the gaseous precursor to the film too far uphill, by a mean 1.6 to 1.9 eV a molecule (47% to 57% of the mean size). Their spread doesn't show this error, and how it's shared among the steps is unknown.", "A random 162 steps were searched again on PET-MAD alone, about three times as hard and from another seed. In rev-vdW-DF2 its top was over 0.1 eV lower (about 14% of a typical barrier) in 24, and that much higher in 11. Only 10 of the lower ones were converged saddles that lead to the products, and those were at most 0.5 eV lower.", "As a test of the program alone, VASP made r²SCAN+rVV10 single points on the same structures for 1099 steps of smaller fragments without spin. Its barriers differed from our DFT code's by a mean 0.004 eV (0.6% of their mean size), and by at most 0.03."], "outcome": "The top is a saddle that was converged on DFT's forces, with a negative curvature along its mode. DFT relaxations from its two sides gave the structures before and after it. Those could stop at 0.05 eV/Å, so either may be a shelf and no true minimum.", "top_above_the_reactants_eV": {"rev-vdW-DF2": 1.24, "r²SCAN+rVV10": 1.38, "optB88-vdW": 1.18, "RPBE": 1.37, "range": "0.20 eV, 15% of their mean size (0.20 eV without RPBE)"}, "reaction_energy_eV": {"rev-vdW-DF2": 0.44, "r²SCAN+rVV10": 0.37, "optB88-vdW": 0.5, "RPBE": 0.45, "range": "0.13 eV, 30% of their mean size (0.13 eV without RPBE)", "signs": "agree"}, "rates": {"about": "By transition-state theory, at kT/h over the highest in free energy of the top and the two sides, with no tunnelling, diffusion or count of equivalent paths. Where two fragments meet, a constant is per site, and is to be multiplied by both coverages. The adsorbate's atoms vibrate harmonically on a rigid slab, with imaginary modes and those under 50 cm⁻¹ raised to that, which understates the entropy of what is loosely bound.", "°C": [200, 300, 400], "forward": {"rev-vdW-DF2_zero_point_change_to_the_top_eV": -0.08, "rev-vdW-DF2_prefactor_over_the_top_at_300_°C_per_s": "9.7e+13", "log10_rate_constant_per_s": {"rev-vdW-DF2": [1.5, 3.7, 5.3], "r²SCAN+rVV10": [0.0, 2.6, 4.3], "optB88-vdW": [2.1, 4.3, 5.8], "RPBE": [0.1, 2.6, 4.4], "range": [2.1, 1.7, 1.5], "range_without_RPBE": [2.1, 1.7, 1.5]}}, "backward": {"rev-vdW-DF2_zero_point_change_to_the_top_eV": -0.04, "rev-vdW-DF2_prefactor_over_the_top_at_300_°C_per_s": "1.4e+13", "log10_rate_constant_per_s": {"rev-vdW-DF2": [4.9, 6.4, 7.5], "r²SCAN+rVV10": [2.8, 4.6, 5.9], "optB88-vdW": [6.3, 7.6, 8.4], "RPBE": [3.7, 5.4, 6.6], "range": [3.5, 3.0, 2.5], "range_without_RPBE": [3.5, 3.0, 2.5]}}}, "in_rev-vdW-DF2": {"apart": {"PtCl2(CO)*": "Pt to 1 Si; Cl to 1 Si", "PtCl2*": "Pt to 2 Pt and 2 Si; Cl to 1 Si", "CO*": "C to 1 Si"}, "along_the_path": {"before": {"eV_against_the_top_on_the_structures_mesh": -0.79, "parting_Pt1–C2_Å": 1.96, "bonded": "Pt to 1 Si; Cl to 1 Si"}, "top": {"eV_against_the_top_on_the_structures_mesh": 0.0, "parting_Pt1–C2_Å": 3.65, "bonded": "Pt to 1 Pt and 1 Si; Cl to 1 Si"}, "after": {"eV_against_the_top_on_the_structures_mesh": -0.58, "parting_Pt1–C2_Å": 4.25, "bonded": "Pt to 1 Pt and 1 Si; C to 1 Si; Cl to 1 Si"}}, "at_the_top": {"bonds_to_the_slab_Å": {"Pt1–Si(s)": [2.26], "Pt1–Pt(s)": [3.03], "Cl4–Si(s)": [2.22]}, "own_bonds_Å": {"C2–O3": 1.14, "Pt1–Cl4": 2.4, "Pt1–Cl5": 2.25}, "bader_charge_e": -1.26, "bader_charges_e": {"Pt1": -0.22, "C2": 1.05, "O3": -1.13, "Cl4": -0.57, "Cl5": -0.4}, "work_function_eV": {"clean": 5.07, "with_it": 5.17}, "d_band_centre_of_the_bonded_atoms_when_clean_eV": -3.52, "largest_move_of_a_slab_atom_Å": 0.15, "wavenumbers_cm-1": "35i 17 26 36 48 67 81 94 111 139 147 218 250 349 2048", "structure_Å": "Pt1 0.00 0.00 1.81; C2 -3.59 0.22 2.41; O3 -3.90 1.08 3.09; Cl4 0.25 -2.38 2.01; Cl5 -0.44 2.17 2.17; Pt(s) -0.79 -0.75 -1.01; Si(s) 1.21 0.43 -0.05; Si(s) 0.03 -2.89 -0.14"}}, "run_times": ["a search for a fragment's poses with the learned potential PET-MAD (101 atoms): 1,066 s on 16 vCPUs (AMD EPYC).", "a search for a step's saddles with the learned potential PET-MAD (101 atoms): 4,321 s on 16 vCPUs (AMD EPYC).", "rev-vdW-DF2 search for a saddle and its ends in our DFT code, with the learned potential PET-MAD choosing the steps, 2 runs (101 atoms): 721 to 2,255 s each on 16 vCPUs (AMD EPYC).", "rev-vdW-DF2 relaxation of a slab in our DFT code (96 atoms): 43 s on 16 vCPUs (AMD EPYC).", "rev-vdW-DF2 single point on a slab in our DFT code, with a search for lower electronic states, 3 runs (96 to 101 atoms): 36 to 480 s each on 16 vCPUs (AMD EPYC, Intel Xeon).", "r²SCAN+rVV10 single point on a slab in our DFT code, with a search for lower electronic states, 2 runs (96 to 101 atoms): 139 to 280 s each on 16 vCPUs (AMD EPYC, Intel Xeon).", "optB88-vdW single point on a slab in our DFT code, with a search for lower electronic states, 2 runs (96 to 101 atoms): 39 to 54 s each on 16 vCPUs (AMD EPYC).", "RPBE single point on a slab in our DFT code, with a search for lower electronic states, 2 runs (96 to 101 atoms): 25 to 55 s each on 16 vCPUs (AMD EPYC).", "searches for saddles and their ends with a learned potential, and not DFT (101 atoms): 33 s on one shared H100.", "rev-vdW-DF2 force constants of an adsorbate by finite differences in our DFT code (101 atoms): 875 s on 16 vCPUs (AMD EPYC)."]}